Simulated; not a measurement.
{"formula": "AgAsO3", "space_group": "C2/m", "property": "refractive index and optical absorption", "method": {"name": "r²SCAN by independent particles, moved to HSE06's gap, without excitons, local fields, phonons or spin–orbit coupling", "program": "dft", "known_error": "In our tests on 54 crystals with direct gaps over 1.2 eV, it missed the refractive index measured below the gap by 3% on average, while Abbe numbers were about a quarter too high, and absorption near the edge was often only half the measured."}, "notes": ["The onsets share the error of HSE06's gap. In our tests on 80 compounds of Cu or Ag, HSE06 missed the measured gap by 0.35 eV on average, and was usually too narrow.", "The remaining notes are on the crystal's structure and ground state.", "r²SCAN puts Cu's and Ag's filled d levels too high, so such a compound's gap is typically 0.8 to 1.5 eV too narrow, and can close."], "caution": "Some of these results are doubtful; see the notes after them.", "values": {"refractive_index_at_long_wavelengths": 2.02, "electronic_permittivity": 4.08, "refractive_index_at_589_nm": 2.09, "refractive_index_at_589_nm_by_polarisation": {"along b": 2.04, "at 19° from c": 2.09, "at 41° from a": 2.15}, "birefringence_at_long_wavelengths": 0.07, "birefringence_at_589_nm": 0.103, "abbe_number": null, "onset_of_direct_absorption_at_1_per_μm_eV": 2.8, "onset_above_band_gap_eV": 0.8, "onset_of_direct_absorption_at_10_per_μm_eV": 4.61, "direct_absorption_at_589_nm_per_μm": 0.52, "efficiency_of_an_ideal_solar_cell_0.5_μm_thick_by_direct_absorption_percent": 11.6}, "structure": {"cell": {"a": 4.998, "b": 8.443, "c": 6.243, "beta": 112.3}, "sites": [["Ag", "4i", 0.2101, 0, 0.4165], ["As", "4g", 0, 0.3299, 0], ["O", "4i", 0.3041, 0, 0.8196], ["O", "8j", 0.2218, 0.3085, 0.8219]], "relaxed_in": "r²SCAN", "starting_structure": "a calculated one from the Open Quantum Materials Database"}, "ground_state": {"method": "r²SCAN", "program": "dft", "energy_above_hull_meV_per_atom": 7, "magnetic_order": "none"}, "notes_on_the_results": {"notes": ["Every transition is moved up by 1.13 eV, which makes the least direct gap 1.99 eV, as in HSE06. That is also its band gap.", "The transition across r²SCAN's least direct gap, at Γ, is weak: its Kane energy 2|p|²/m is 0.21 eV, as a mean over polarisations. The first transition at that point whose mean Kane energy is 1 eV or more lies 2.39 eV higher.", "Direct absorption that is under 1 per μm, but can still matter in a thick piece, begins at the least direct gap of 1.99 eV.", "Some polarisation reaches 1 per μm at 2.04 eV, and at 2.90 eV all of them do, a spread of 0.87 eV. The first polarisation lies at 36° from a and the last at 16° from a, 52° apart. In between, the strongest absorption falls back to 1.3 per μm, at 2.70 eV.", "Up to 9 eV, the mean ε₂, smoothed, has a peak of 3.0 at 7.6 eV.", "Light of 589 nm lies above the direct gap, so the index there is the real part of a complex one, which we haven't tested and which can change fast with the wavelength. The mean index rises by 0.0393 from 656 to 486 nm, for an Abbe number of 27.8, which doesn't count, since the crystal absorbs at or near those wavelengths.", "Sunlight (AM1.5G) offers 14.7 mA/cm² above the band gap of 1.99 eV, of which a film 500 nm thick on a mirror, with no reflection at its front, absorbs 7.5. With only the radiative loss of a perfect absorber with that gap, a film's efficiency would be 11.6%. That is as uncertain as the absorption near the edge.", "The shift exceeds the gap that it corrects, so the strength of the absorption near the edge is uncertain.", "The remaining notes are on the crystal's structure and ground state.", "The crystal lies 7 meV per atom above another structure of this formula, one from the Materials Project in space group R-3."]}, "run_times": {"this_property": ["HSE06 single point with band energies (10 atoms, 135 k-points, bands at 5 k-points): 27 s on 16 vCPUs (AMD EPYC).", "r²SCAN single point with independent-particle optics, 2 runs (10 atoms, 294 k-points): 18 s (1 k-point for the optics, 14 empty bands) and 4.7 min (29 empty bands) on 4 vCPUs (AMD EPYC).", "Together these used 27 vCPU-minutes."]}}